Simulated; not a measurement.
{"formula": "Lu2Co2O7", "space_group": "I4_1/a", "property": "relaxed structure and formation energy", "method": {"name": "r²SCAN+U (U = 2.3 eV on Co)", "program": "dft", "known_error": "On oxides and halides with a U in our tests, it missed measured formation enthalpies by 0.03 eV per atom and volumes by 1% on average. Its competing phases and elements may have used any of our builds. Put on one zero, their energies agreed within 0.13 meV per atom in nine of ten, but about one magnetic run in fifty ended in another state."}, "notes": ["A learned potential took the relaxation's first steps, and DFT finished it. No distortion of lower symmetry was looked for, except any that an order of spins or orbitals brings, so the crystal may be unstable against one.", "The hull is built from a list of measured and predicted phases of these elements, in the same method. Most of those were relaxed by a learned potential and then loosely by DFT, which in a few left the potential's cell as it was.", "The energies of the metals with a U, and of O₂, F₂ and Cl₂, each have a shift that is fitted to measured formation enthalpies.", "A label such as O1 counts that element's sites, in the structure's order.", "The formation energy is relative to hcp Lu (ferromagnetic in r²SCAN, unlike the real metal; the moments lower that metal by about 25 meV per Lu atom), Co's fitted energy and O₂'s fitted energy.", "Our list of phases has no other structure of this formula, so none was compared.", "In our tests on oxides, the gap in r²SCAN with a U missed measured ones by 0.5 eV on average, and was about as often too wide as too narrow.", "r²SCAN+U can choose the wrong magnetic order, or give one to a crystal that really has none.", "With a U, an order of the d orbitals can distort a crystal far more than it really does."], "caution": "Some of these results are doubtful; see the notes after them.", "structure": {"origin_choice": 2, "cell": {"a": 6.868, "c": 9.734}, "sites": [["Lu", "8c", 0, 0, 0], ["Co", "8d", 0, 0, 0.5], ["O", "4a", 0, 0.25, 0.125], ["O", "8e", 0, 0.25, 0.4205], ["O", "16f", 0.2045, 0.0448, 0.6226]], "relaxed_in": "r²SCAN+U (U = 2.3 eV on Co)", "before_relaxation": {"source": "a calculated one from the Materials Project", "space_group": "Fd-3m", "origin_choice": 2, "cell": {"a": 9.657}, "sites": [["Lu", "16c", 0, 0, 0], ["Co", "16d", 0.5, 0.5, 0.5], ["O", "8a", 0.125, 0.125, 0.125], ["O", "48f", 0.4197, 0.125, 0.125]]}}, "values": {"formation_energy_eV_per_atom": -2.313, "energy_above_hull_meV_per_atom": 39, "band_gap_eV": 1.05, "gap_is_direct": false, "least_direct_gap_eV": 1.24, "density_g_per_cm3": 8.39, "volume_Å3_per_atom": 10.43, "magnetic_order": "antiferromagnetic", "kind_of_order_is_decided_in_this_method": true, "net_moment_μB_per_formula_unit": 0.0, "dimensions_of_bonding": 3, "is_polar": false, "nearest_neighbours_Å": {"Co–O": 1.87, "Lu–O": 2.1}, "neighbours": {"Lu": "8 O (2 at 2.10, 2 at 2.37 and 4 at 2.39 Å, the nearest two 180° apart)", "Co": "6 O (2 at 1.87, 2 at 1.88 and 2 at 1.90 Å) [CoO₆ octahedron, angles 83 to 97°]", "O1": "4 Lu at 2.10 Å", "O2": "2 Co at 1.88 Å (131° apart) and 2 Lu at 2.39 Å", "O3": "2 Co at 1.87 and 1.90 Å (131° apart) and 2 Lu at 2.37 and 2.39 Å"}, "shortest_distances_of_other_pairs_Å": {"Lu–Lu": 3.43, "Lu–Co": 3.43, "Co–Co": 3.43}, "lowest_mixture_of_other_formulas": [{"formula": "Lu2O2(O2)", "space_group": "C2/m", "share_of_atoms": 0.545, "formation_energy_eV_per_atom": -3.296, "structure_is_by_analogy": true}, {"formula": "Co3O4", "space_group": "Fd-3m", "share_of_atoms": 0.424, "formation_energy_eV_per_atom": -1.309, "structure_is_from": "the Materials Project"}, {"formula": "O2", "share_of_atoms": 0.03}], "energy_above_that_mixture_meV_per_atom": 39}, "notes_on_the_results": {"notes": ["The crystal's structure is within 0.1 Å of space group Fd-3m.", "The crystal's relaxation began in space group Fd-3m with 22 atoms in the primitive cell, and didn't keep that symmetry.", "Through its 8 O, Lu shares edges with 6 Lu and 6 Co. Through its 6 O, Co shares edges with 6 Lu, and corners with 6 Co (Co–O–Co 131°).", "Occupations of the d shells' natural orbitals, out of 1 for each spin, with U = 2.3 eV on Co: Co, majority 1.00, 0.99 × 2, 0.57, 0.56 and minority 0.99, 0.98, 0.44, 0.37, 0.17.", "The electrons with a U may settle in several states, and this is the lowest that a search found in this cell. The orbitals with a U have less symmetry than the starting structure, and the atoms were free to follow.", "The band gap is indirect, from the zone-boundary point k = (0.5, 0.5, 0) to Γ. The least direct gap lies at Γ. Here k is in the reciprocal axes of the conventional cell."]}, "run_times": {"relaxation_and_ground_state": ["The learned potential PET-OMat, first guess at the structure, which DFT may not use (22 atoms): 7 s on 4 vCPUs (Intel Xeon).", "r²SCAN+U single point, 2 runs (22 atoms, 4×4×4 k-mesh, spin-polarised): 7 to 12 s each on 16 vCPUs (Intel Xeon).", "r²SCAN+U single point, 28 runs: from 12 s (22 atoms, 4×4×4 k-mesh, light settings) to 3.4 min (22 atoms, 4×4×4 k-mesh, spin-polarised) on 4 vCPUs, summing to 23 min.", "r²SCAN+U search for the lowest filling of the orbitals, 4 runs (22 atoms, spin-polarised, light settings): from 38 s to 13 min (both of those: 16 k-points) on 4 vCPUs, summing to 27 min.", "r²SCAN+U relaxation, 2 runs (22 atoms, spin-polarised): 47 s (200 k-points, 2 steps) and 59 s (5×5×5 k-mesh, 7 steps) on 4 vCPUs.", "r²SCAN+U relaxation, 3 runs (22 atoms, spin-polarised): from 11 s (75 k-points, 3 steps) to 72 s (200 k-points, 4 steps) on 16 vCPUs (AMD EPYC), summing to 2.4 min.", "r²SCAN+U relaxation, 2 runs (22 atoms, spin-polarised): 4 s (75 k-points, 5 steps) and 5 s (7×7×7 k-mesh, 2 steps) on one H100 GPU.", "r²SCAN+U single point, 2 runs (22 atoms, 4×4×4 k-mesh, spin-polarised): 1.7 min and 3.2 min (light settings) on 4 vCPUs (Intel Xeon).", "r²SCAN+U single point with band energies (22 atoms, 200 k-points, bands at 113 k-points, spin-polarised): 5 s on one H100 GPU.", "r²SCAN+U single point with band energies (22 atoms, 200 k-points, bands at 29 k-points, spin-polarised): 2.6 min on 4 vCPUs (Intel Xeon 6975P-C).", "r²SCAN+U single point with band energies (22 atoms, 200 k-points, bands at 15 k-points, spin-polarised): 60 s on 16 vCPUs (Intel Xeon).", "Together these used 5.0 vCPU-hours and 14 s of an H100."]}}